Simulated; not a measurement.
{"material": "PdH on 4H-SiC(0001)", "family": "contacts to silicon carbide", "design": {"semiconductor": "4H-SiC", "face": "(0001)", "contact": "PdH"}, "name": "PdH on 4H-SiC(0001)", "semiconductor": "4H-SiC", "semiconductor_face": "(0001)", "contact": "PdH", "contact_structure": "relaxed from COD 1539199", "contact_space_group": "Fm-3m", "spin": "none, so any magnetic order is left out", "terminating_element": null, "segregated_element": null, "method": "Periodic cells of alternating semiconductor and contact, each with two interfaces and its own orientation of the contact, which takes the strain. The learned potential PET-MAD chose each cell's endings and arrangement. Our DFT code then relaxed all but the semiconductor's middle in r²SCAN (PAW, 480 eV). A barrier joins r²SCAN's Fermi level to the bulk's HSE06 band edges through the electrostatic potential in that middle, with spin–orbit coupling in the valence edge. It is the named face's, and the interface energy is the mean of that face's and the opposite one's. The interface energy is against the bulk semiconductor and the strained contact, whose strain energy is the learned potential's, at the chemical potentials given, which are in the middle of any range that is left free, and against the pure element for any added atoms. That with no reservoir has each cell at the potentials that favour it least, of those that the two crystals allow. A relaxation has settled once its forces are under 0.12 eV/Å and the next step promises under 0.03 eV, or once they are under 0.35 eV/Å and two steps have gained under 0.03 eV.", "check_against_measurements": {"summary": "This method failed its comparison with measurements on such contacts. Against 8 published barriers of cleanly laid or reacted contacts on bare 6H-SiC, it was 0.39 eV off (root mean square), and 0.18 eV too high on average. Seven more, on oxygen-covered 3C-SiC, were 0.71 eV too low. Over all 15, the difference between two contacts was 0.51 eV off, which is worse than the 0.41 eV of predicting none, and had the right sign in only 12 of 23 pairs that differ by 0.2 eV or more. Most compounds, and interface energies, are unchecked. The calculated gaps are 0.11 to 0.14 eV under the measured ones in Hara's thesis (Kyoto University). So these values are this method's, and aren't known to be a real contact's.", "properties": {}}, "notes": ["on this polar face the barrier is rough, as the potential's slope in the semiconductor's middle is followed in a straight line to the face", "every interface is clean and at 0 K; the search lets the outer 3 to 4 Å of each crystal mix, which for a reactive metal can take up most or all of the contact, as that may be only 11 Å thick", "the search is short and can miss the lowest arrangement, and the barriers have no image lowering or band bending", "the k-mesh is shifted to leave out the zone's centre, so states at a band's very edge aren't sampled; a negative barrier means that the Fermi level lies in the band, and its size is rough", "VASP supplied the band edges' small steps from the k-mesh to the true extrema, and the spin–orbit shift", "the search could add or remove outer atoms, so the element that meets the contact needn't be the one that usually ends this face"], "caution": "Some of these results are doubtful; see the notes after them.", "electron_barrier_eV": 1.86, "hole_barrier_eV": 1.27, "hse06_band_gap_eV": 3.14, "interface_energy_J_per_m2": -0.18, "interface_energy_with_no_reservoir_J_per_m2": 0.35, "values_are": "means over the cells", "cells_without_a_result": 0, "barrier_standard_error_eV": 0.19, "barrier_standard_error_is": "from the 0.27 eV by which such a contact's cells usually scatter", "chemical_potentials_against_the_elements_eV": {"Si": -0.36, "C": -0.36, "Pd": -0.07, "H": -0.07}, "cells": [{"contact_face": "(111)", "contact_strains_percent": [6.1, 6.1], "area_angstrom2": 24.6, "formula": "C24H14Pd18Si28", "electron_barrier_eV": 1.94, "hole_barrier_eV": 1.2, "interface_energy_J_per_m2": -0.31, "rough_electron_barrier_at_the_opposite_face_eV": 1.12, "k_mesh": [6, 6, 1], "largest_force_eV_per_angstrom": 0.068, "relaxation_settled": true, "thickest_mixed_layer_angstrom": 0.5, "contact_atoms": 32, "contact_atoms_over_3.6_angstrom_from_the_semiconductors": 19, "structure_from_the_learned_potential": {"lattice_angstrom": [[0.0, 5.327, 0.0], [-4.614, -2.664, 0.0], [-1.543, 0.799, 35.719]], "species": ["Pd", "Pd", "Pd", "H", "H", "H", "Pd", "Pd", "Pd", "Si", "Si", "Si", "C", "C", "C", "Si", "Si", "Si", "C", "C", "C", "Si", "Si", "Si", "C", "C", "C", "Si", "Si", "Si", "C", "C", "C", "Si", "Si", "Si", "C", "C", "C", "Si", "Si", "Si", "C", "C", "C", "Si", "Si", "Si", "C", "C", "C", "Si", "Si", "Si", "C", "C", "C", "Si", "Si", "Si", "Pd", "Pd", "Pd", "Si", "H", "H", "Pd", "Pd", "Pd", "H", "H", "H", "Pd", "Pd", "Pd", "H", "H", "H", "Pd", "Pd", "Pd", "H", "H", "H"], "cartesian_positions_angstrom": [[-1.54, -0.811, -13.497], [-3.041, 1.754, -13.543], [-0.025, 1.759, -13.556], [-1.529, 0.922, -12.9], [-3.042, -1.717, -12.799], [-4.655, 0.964, -12.779], [-4.358, 2.514, -11.226], [-3.336, -0.15, -11.223], [-1.538, 2.954, -11.228], [-2.798, 1.613, -9.736], [-0.277, 1.613, -9.734], [-1.539, -0.572, -9.738], [-3.071, 1.77, -7.872], [-1.54, -0.883, -7.874], [-4.622, -0.894, -7.873], [-3.077, 3.55, -7.259], [-4.615, 0.886, -7.259], [-1.539, 0.886, -7.207], [-1.54, 0.887, -5.333], [-3.077, -1.777, -5.364], [-4.615, 0.887, -5.364], [-4.613, -0.888, -4.719], [-1.54, 4.436, -4.719], [-3.08, 1.776, -4.718], [-4.614, -0.888, -2.836], [-1.538, 4.44, -2.836], [-3.076, 1.776, -2.836], [-3.076, 0.0, -2.205], [0.0, 0.0, -2.205], [-1.538, 2.664, -2.205], [-3.076, 0.0, -0.312], [0.0, 0.0, -0.312], [-1.538, 2.664, -0.312], [-4.614, -0.888, 0.312], [-1.538, 4.44, 0.312], [-3.076, 1.776, 0.312], [-4.614, -0.888, 2.199], [-1.538, 4.44, 2.199], [-3.076, 1.776, 2.199], [-1.538, 0.888, 2.83], [-3.076, -1.776, 2.83], [-4.614, 0.888, 2.83], [-1.536, 0.89, 4.725], [-3.075, -1.773, 4.726], [-4.613, 0.889, 4.725], [-4.613, -0.886, 5.351], [-1.536, 4.442, 5.35], [-3.075, 1.777, 5.349], [-4.614, -0.885, 7.239], [-1.535, 4.443, 7.238], [-3.075, 1.775, 7.238], [-4.609, 2.667, 7.872], [-3.074, -0.002, 7.872], [-1.54, 2.668, 7.87], [-4.602, 2.671, 9.769], [-1.549, 2.671, 9.767], [-3.076, -0.01, 9.769], [-3.075, 1.761, 10.416], [-1.524, 4.449, 10.411], [-0.013, 1.785, 10.41], [-0.393, 2.004, 12.718], [-1.132, 4.665, 12.722], [-3.065, 1.318, 12.735], [-3.069, 3.555, 13.277], [-1.563, 0.906, 14.593], [-4.596, 0.917, 14.521], [-4.565, 2.725, 15.119], [-1.566, 2.724, 15.124], [-3.089, -0.056, 15.14], [-3.04, 1.81, 16.95], [-4.188, -1.142, 16.227], [-1.598, 4.046, 16.559], [-1.56, 0.894, 17.511], [-3.067, 3.55, 17.474], [-4.641, 0.951, 17.488], [-5.064, 2.396, 18.492], [-0.984, 2.312, 18.414], [-3.06, -0.064, 19.117], [-3.09, 1.701, 19.854], [-4.571, -0.918, 19.82], [-1.577, 4.415, 19.841], [-1.543, 1.348, 20.778], [-3.057, 3.439, 20.451], [-4.616, 1.31, 20.823]]}, "structure_relaxed_in_r2scan": {"lattice_angstrom": [[0.0, 5.327, 0.0], [-4.614, -2.664, 0.0], [-1.582, 0.836, 35.689]], "species": ["Pd", "Pd", "Pd", "H", "H", "H", "Pd", "Pd", "Pd", "Si", "Si", "Si", "C", "C", "C", "Si", "Si", "Si", "C", "C", "C", "Si", "Si", "Si", "C", "C", "C", "Si", "Si", "Si", "C", "C", "C", "Si", "Si", "Si", "C", "C", "C", "Si", "Si", "Si", "C", "C", "C", "Si", "Si", "Si", "C", "C", "C", "Si", "Si", "Si", "C", "C", "C", "Si", "Si", "Si", "Pd", "Pd", "Pd", "Si", "H", "H", "Pd", "Pd", "Pd", "H", "H", "H", "Pd", "Pd", "Pd", "H", "H", "H", "Pd", "Pd", "Pd", "H", "H", "H"], "cartesian_positions_angstrom": [[-1.551, -0.813, -13.506], [-3.042, 1.762, -13.562], [-0.031, 1.777, -13.574], [-1.529, 0.927, -12.928], [-3.01, -1.738, -12.844], [-4.666, 0.947, -12.846], [-4.351, 2.513, -11.217], [-3.344, -0.147, -11.218], [-1.543, 2.964, -11.22], [-2.796, 1.612, -9.728], [-0.281, 1.616, -9.73], [-1.541, -0.562, -9.728], [-3.068, 1.77, -7.87], [-1.539, -0.878, -7.869], [-4.625, -0.894, -7.871], [-3.077, 3.552, -7.264], [-4.616, 0.887, -7.264], [-1.539, 0.887, -7.199], [-1.54, 0.888, -5.326], [-3.078, -1.776, -5.361], [-4.615, 0.888, -5.361], [-4.611, -0.886, -4.722], [-1.539, 4.435, -4.722], [-3.081, 1.778, -4.722], [-4.614, -0.888, -2.836], [-1.538, 4.44, -2.836], [-3.076, 1.776, -2.836], [-3.076, 0.0, -2.205], [0.0, 0.0, -2.205], [-1.538, 2.664, -2.205], [-3.076, 0.0, -0.312], [0.0, 0.0, -0.312], [-1.538, 2.664, -0.312], [-4.614, -0.888, 0.312], [-1.538, 4.44, 0.312], [-3.076, 1.776, 0.312], [-4.614, -0.888, 2.199], [-1.538, 4.44, 2.199], [-3.076, 1.776, 2.199], [-1.538, 0.888, 2.83], [-3.076, -1.776, 2.83], [-4.614, 0.888, 2.83], [-1.536, 0.887, 4.72], [-3.074, -1.776, 4.723], [-4.612, 0.888, 4.72], [-4.613, -0.887, 5.35], [-1.535, 4.44, 5.35], [-3.074, 1.774, 5.35], [-4.612, -0.888, 7.235], [-1.531, 4.439, 7.235], [-3.071, 1.772, 7.234], [-4.604, 2.664, 7.87], [-3.071, -0.006, 7.87], [-1.538, 2.665, 7.871], [-4.593, 2.666, 9.764], [-1.542, 2.666, 9.767], [-3.067, -0.016, 9.764], [-3.068, 1.757, 10.423], [-1.517, 4.444, 10.412], [-0.001, 1.778, 10.404], [-0.399, 2.018, 12.702], [-1.117, 4.682, 12.717], [-3.063, 1.312, 12.742], [-3.065, 3.563, 13.182], [-1.568, 0.896, 14.804], [-4.577, 0.922, 14.74], [-4.528, 2.729, 15.102], [-1.58, 2.724, 15.113], [-3.078, -0.079, 15.128], [-3.069, 1.832, 17.019], [-4.158, -1.138, 16.203], [-1.657, 3.999, 16.516], [-1.563, 0.904, 17.493], [-3.066, 3.557, 17.486], [-4.655, 0.96, 17.466], [-5.094, 2.385, 18.482], [-0.964, 2.298, 18.386], [-3.072, -0.091, 19.073], [-3.111, 1.693, 19.799], [-4.582, -0.919, 19.81], [-1.597, 4.419, 19.819], [-1.553, 1.374, 20.774], [-3.04, 3.38, 20.41], [-4.612, 1.324, 20.814]]}}, {"contact_face": "(111)", "contact_strains_percent": [6.1, 6.1], "area_angstrom2": 57.4, "formula": "C56H35Pd42Si65", "electron_barrier_eV": 1.79, "hole_barrier_eV": 1.34, "interface_energy_J_per_m2": -0.04, "rough_electron_barrier_at_the_opposite_face_eV": 0.66, "k_mesh": [4, 4, 1], "largest_force_eV_per_angstrom": 0.071, "relaxation_settled": true, "thickest_mixed_layer_angstrom": 1.1, "contact_atoms": 77, "contact_atoms_over_3.6_angstrom_from_the_semiconductors": 45, "structure_from_the_learned_potential": {"lattice_angstrom": [[-1.538, 7.991, 0.0], [-6.152, -5.327, 0.0], [-0.273, -2.396, 35.989]], "species": ["Pd", "Pd", "Pd", "Pd", "Pd", "Pd", "Pd", "H", "H", "H", "H", "H", "H", "H", "Pd", "Pd", "Pd", "Pd", "Pd", "Pd", "Pd", "Si", "Si", "Si", "Si", "Si", "Si", "Si", "C", "C", "C", "C", "C", "C", "C", "Si", "Si", "Si", "Si", "Si", "Si", "Si", "C", "C", "C", "C", "C", "C", "C", "Si", "Si", "Si", "Si", "Si", "Si", "Si", "C", "C", "C", "C", "C", "C", "C", "Si", "Si", "Si", "Si", "Si", "Si", "Si", "C", "C", "C", "C", "C", "C", "C", "Si", "Si", "Si", "Si", "Si", "Si", "Si", "C", "C", "C", "C", "C", "C", "C", "Si", "Si", "Si", "Si", "Si", "Si", "Si", "C", "C", "C", "C", "C", "C", "C", "Si", "Si", "Si", "Si", "Si", "Si", "Si", "C", "C", "C", "C", "C", "C", "C", "Si", "Si", "Si", "Si", "Si", "Si", "Si", "C", "C", "C", "C", "C", "C", "C", "Si", "Si", "Si", "Si", "Si", "Si", "Si", "H", "Pd", "Pd", "Pd", "Pd", "Pd", "Pd", "Pd", "Si", "Si", "H", "H", "H", "H", "H", "H", "Pd", "Pd", "Pd", "Pd", "Pd", "Pd", "Pd", "H", "H", "H", "H", "H", "H", "H", "Pd", "Pd", "Pd", "Pd", "Pd", "Pd", "Pd", "H", "H", "H", "H", "H", "H", "H", "Pd", "Pd", "Pd", "Pd", "Pd", "Pd", "Pd", "H", "H", "H", "H", "H", "H", "H"], "cartesian_positions_angstrom": [[-3.038, 5.343, -13.851], [-4.032, -0.794, -13.712], [-3.461, 2.187, -13.682], [-6.328, 1.222, -13.723], [-6.736, -1.817, -13.687], [-1.206, 0.392, -13.645], [-5.854, 4.069, -13.626], [-4.609, 0.857, -13.171], [-1.673, 2.129, -13.056], [-7.141, 2.798, -13.052], [-5.003, -2.281, -13.058], [-2.254, -1.085, -13.008], [-1.304, 5.124, -12.994], [-4.066, 3.911, -12.98], [-2.863, -0.107, -11.31], [-4.622, 2.895, -11.298], [-6.364, -0.14, -11.316], [-7.459, 2.61, -11.165], [-4.683, -2.442, -11.169], [-1.682, 2.489, -11.168], [-3.092, 5.325, -11.137], [-6.144, -3.556, -9.757], [-4.612, -0.582, -9.746], [-5.887, 1.607, -9.743], [-3.334, 1.625, -9.743], [-1.391, -0.86, -9.733], [-1.594, 4.296, -9.733], [-4.722, 4.546, -9.726], [-6.152, -3.554, -7.884], [-1.54, 4.423, -7.878], [-1.525, -0.884, -7.878], [-4.627, 4.446, -7.873], [-4.61, -0.875, -7.87], [-6.14, 1.762, -7.869], [-3.09, 1.769, -7.868], [-1.526, 6.208, -7.246], [-6.14, -1.778, -7.245], [-3.078, -1.764, -7.245], [-1.543, 0.896, -7.244], [-3.087, 3.542, -7.244], [-6.158, 3.538, -7.243], [-4.613, 0.885, -7.195], [-1.538, 0.889, -5.359], [-3.079, 3.552, -5.36], [-6.149, -1.776, -5.359], [-1.536, 6.212, -5.361], [-3.074, -1.773, -5.36], [-4.613, 0.887, -5.328], [-6.153, 3.549, -5.358], [-6.151, -3.552, -4.718], [-1.538, 4.437, -4.719], [-4.613, -0.89, -4.712], [-6.153, 1.774, -4.712], [-1.536, -0.888, -4.719], [-3.075, 1.776, -4.712], [-4.615, 4.44, -4.719], [-6.152, -3.552, -2.836], [-1.538, 4.44, -2.836], [-4.614, -0.888, -2.836], [-6.152, 1.776, -2.836], [-1.538, -0.888, -2.836], [-3.076, 1.776, -2.836], [-4.614, 4.44, -2.836], [-4.614, -2.664, -2.205], [-6.152, 0.0, -2.205], [-3.076, 0.0, -2.205], [-4.614, 2.664, -2.205], [0.0, 0.0, -2.205], [-1.538, 2.664, -2.205], [-3.076, 5.327, -2.205], [-4.614, -2.664, -0.312], [-6.152, 0.0, -0.312], [-3.076, 0.0, -0.312], [-4.614, 2.664, -0.312], [0.0, 0.0, -0.312], [-1.538, 2.664, -0.312], [-3.076, 5.327, -0.312], [-6.152, -3.552, 0.312], [-1.538, 4.44, 0.312], [-4.614, -0.888, 0.312], [-6.152, 1.776, 0.312], [-1.538, -0.888, 0.312], [-3.076, 1.776, 0.312], [-4.614, 4.44, 0.312], [-6.152, -3.552, 2.199], [-1.538, 4.44, 2.199], [-4.614, -0.888, 2.199], [-6.152, 1.776, 2.199], [-1.538, -0.888, 2.199], [-3.076, 1.776, 2.199], [-4.614, 4.44, 2.199], [-1.538, 0.888, 2.83], [-3.076, 3.552, 2.83], [-6.152, -1.776, 2.83], [-1.538, 6.215, 2.83], [-3.076, -1.776, 2.83], [-4.614, 0.888, 2.83], [-6.152, 3.552, 2.83], [-1.535, 0.889, 4.726], [-3.076, 3.552, 4.725], [-6.152, -1.773, 4.726], [-1.538, 6.213, 4.726], [-3.076, -1.773, 4.723], [-4.61, 0.89, 4.726], [-6.152, 3.554, 4.726], [-6.152, -3.547, 5.354], [-1.54, 4.437, 5.355], [-4.614, -0.887, 5.348], [-6.151, 1.776, 5.346], [-1.538, -0.888, 5.349], [-3.07, 1.777, 5.352], [-4.613, 4.443, 5.348], [-6.151, 1.778, 7.229], [-4.611, 4.446, 7.235], [-4.616, -0.887, 7.235], [-1.538, -0.885, 7.236], [-3.066, 1.775, 7.243], [-6.153, -3.542, 7.249], [-1.545, 4.436, 7.25], [-4.607, 2.666, 7.849], [-7.688, 2.669, 7.859], [-6.157, -0.0, 7.861], [-3.081, -0.003, 7.87], [-4.608, -2.66, 7.874], [-3.078, 5.335, 7.88], [-1.538, 2.664, 7.906], [-4.596, 2.666, 9.729], [-7.682, 2.673, 9.748], [-6.168, -0.002, 9.75], [-3.097, -0.009, 9.765], [-4.596, -2.662, 9.774], [-3.082, 5.352, 9.786], [-1.538, 2.663, 9.839], [-6.129, 1.783, 10.355], [-1.543, -0.85, 10.395], [-4.641, -0.887, 10.417], [-4.602, 4.423, 10.409], [-3.098, 1.754, 10.437], [-6.119, -3.555, 10.43], [-1.553, 4.46, 10.445], [-1.475, 6.523, 12.234], [-6.059, 1.778, 12.666], [-5.168, -0.879, 12.715], [-3.363, 1.311, 12.748], [-1.279, -0.428, 12.708], [-5.555, -3.617, 12.72], [-4.37, 3.963, 12.717], [-1.808, 4.807, 12.777], [-1.468, 2.548, 13.276], [-3.115, -1.772, 13.345], [-5.721, 3.222, 14.182], [-3.9, 1.531, 14.619], [-5.583, 0.073, 14.554], [-1.776, 7.409, 14.719], [-2.077, 4.704, 14.806], [-5.86, -3.031, 15.634], [-3.111, 3.019, 15.119], [-4.087, -3.212, 15.163], [-0.962, 1.06, 15.17], [-6.58, -1.317, 15.179], [-3.835, -0.142, 15.199], [-3.028, 6.122, 15.228], [-6.236, 1.838, 15.378], [-4.364, 4.686, 16.605], [-1.112, 5.794, 17.048], [-2.371, -0.576, 16.335], [-4.506, 1.506, 17.066], [-5.099, -5.023, 16.831], [-1.908, 2.67, 16.53], [-4.902, -1.44, 16.979], [-1.826, 7.421, 17.644], [-4.964, 3.2, 17.557], [-5.95, -2.908, 17.55], [-2.232, 4.405, 17.562], [-3.194, -1.748, 17.558], [-5.55, 0.141, 17.616], [-2.676, 1.384, 17.54], [-2.73, 5.601, 18.857], [-6.179, 1.718, 19.317], [-0.932, 1.028, 18.185], [-3.25, 3.011, 18.261], [-3.896, -2.741, 18.974], [-6.4, -1.735, 18.933], [-3.834, -0.138, 19.282], [-5.238, -4.641, 19.984], [-3.976, 4.622, 19.898], [-4.888, -1.534, 19.91], [-1.213, 5.79, 19.98], [-2.088, -0.286, 19.956], [-4.448, 1.509, 19.925], [-1.526, 2.703, 19.898], [-1.87, 7.406, 20.521], [-4.991, 3.218, 20.576], [-5.833, -3.264, 21.151], [-2.432, 3.977, 20.821], [-2.847, -1.452, 21.214], [-5.911, 0.174, 21.24], [-2.669, 1.412, 20.6]]}, "structure_relaxed_in_r2scan": {"lattice_angstrom": [[-1.538, 7.991, 0.0], [-6.152, -5.327, 0.0], [-0.317, -2.364, 35.965]], "species": ["Pd", "Pd", "Pd", "Pd", "Pd", "Pd", "Pd", "H", "H", "H", "H", "H", "H", "H", "Pd", "Pd", "Pd", "Pd", "Pd", "Pd", "Pd", "Si", "Si", "Si", "Si", "Si", "Si", "Si", "C", "C", "C", "C", "C", "C", "C", "Si", "Si", "Si", "Si", "Si", "Si", "Si", "C", "C", "C", "C", "C", "C", "C", "Si", "Si", "Si", "Si", "Si", "Si", "Si", "C", "C", "C", "C", "C", "C", "C", "Si", "Si", "Si", "Si", "Si", "Si", "Si", "C", "C", "C", "C", "C", "C", "C", "Si", "Si", "Si", "Si", "Si", "Si", "Si", "C", "C", "C", "C", "C", "C", "C", "Si", "Si", "Si", "Si", "Si", "Si", "Si", "C", "C", "C", "C", "C", "C", "C", "Si", "Si", "Si", "Si", "Si", "Si", "Si", "C", "C", "C", "C", "C", "C", "C", "Si", "Si", "Si", "Si", "Si", "Si", "Si", "C", "C", "C", "C", "C", "C", "C", "Si", "Si", "Si", "Si", "Si", "Si", "Si", "H", "Pd", "Pd", "Pd", "Pd", "Pd", "Pd", "Pd", "Si", "Si", "H", "H", "H", "H", "H", "H", "Pd", "Pd", "Pd", "Pd", "Pd", "Pd", "Pd", "H", "H", "H", "H", "H", "H", "H", "Pd", "Pd", "Pd", "Pd", "Pd", "Pd", "Pd", "H", "H", "H", "H", "H", "H", "H", "Pd", "Pd", "Pd", "Pd", "Pd", "Pd", "Pd", "H", "H", "H", "H", "H", "H", "H"], "cartesian_positions_angstrom": [[-3.011, 5.321, -13.837], [-3.982, -0.826, -13.694], [-3.453, 2.198, -13.698], [-6.359, 1.204, -13.742], [-6.721, -1.851, -13.722], [-1.202, 0.391, -13.654], [-5.881, 4.059, -13.622], [-4.591, 0.865, -13.201], [-1.645, 2.133, -13.068], [-7.149, 2.796, -13.078], [-5.026, -2.243, -13.08], [-2.242, -1.063, -13.09], [-1.232, 5.078, -13.046], [-4.095, 3.92, -13.097], [-2.897, -0.07, -11.285], [-4.619, 2.839, -11.291], [-6.331, -0.101, -11.308], [-7.502, 2.632, -11.17], [-4.659, -2.46, -11.193], [-1.655, 2.514, -11.201], [-3.08, 5.317, -11.147], [-6.13, -3.516, -9.762], [-4.625, -0.601, -9.742], [-5.912, 1.633, -9.736], [-3.303, 1.651, -9.74], [-1.426, -0.869, -9.743], [-1.57, 4.295, -9.742], [-4.708, 4.52, -9.74], [-6.148, -3.552, -7.887], [-1.538, 4.423, -7.88], [-1.526, -0.884, -7.882], [-4.625, 4.441, -7.877], [-4.612, -0.871, -7.865], [-6.137, 1.762, -7.862], [-3.091, 1.768, -7.864], [-1.527, 6.208, -7.249], [-6.14, -1.778, -7.244], [-3.079, -1.767, -7.25], [-1.541, 0.896, -7.25], [-3.084, 3.542, -7.246], [-6.157, 3.541, -7.245], [-4.612, 0.886, -7.197], [-1.538, 0.889, -5.356], [-3.079, 3.552, -5.354], [-6.15, -1.776, -5.352], [-1.537, 6.213, -5.357], [-3.075, -1.773, -5.357], [-4.614, 0.889, -5.323], [-6.154, 3.551, -5.353], [-6.152, -3.552, -4.721], [-1.538, 4.439, -4.722], [-4.613, -0.889, -4.716], [-6.153, 1.776, -4.716], [-1.537, -0.888, -4.724], [-3.075, 1.777, -4.716], [-4.615, 4.441, -4.723], [-6.152, -3.552, -2.836], [-1.538, 4.44, -2.836], [-4.614, -0.888, -2.836], [-6.152, 1.776, -2.836], [-1.538, -0.888, -2.836], [-3.076, 1.776, -2.836], [-4.614, 4.44, -2.836], [-4.614, -2.664, -2.205], [-6.152, 0.0, -2.205], [-3.076, 0.0, -2.205], [-4.614, 2.664, -2.205], [0.0, 0.0, -2.205], [-1.538, 2.664, -2.205], [-3.076, 5.327, -2.205], [-4.614, -2.664, -0.312], [-6.152, 0.0, -0.312], [-3.076, 0.0, -0.312], [-4.614, 2.664, -0.312], [0.0, 0.0, -0.312], [-1.538, 2.664, -0.312], [-3.076, 5.327, -0.312], [-6.152, -3.552, 0.312], [-1.538, 4.44, 0.312], [-4.614, -0.888, 0.312], [-6.152, 1.776, 0.312], [-1.538, -0.888, 0.312], [-3.076, 1.776, 0.312], [-4.614, 4.44, 0.312], [-6.152, -3.552, 2.199], [-1.538, 4.44, 2.199], [-4.614, -0.888, 2.199], [-6.152, 1.776, 2.199], [-1.538, -0.888, 2.199], [-3.076, 1.776, 2.199], [-4.614, 4.44, 2.199], [-1.538, 0.888, 2.83], [-3.076, 3.552, 2.83], [-6.152, -1.776, 2.83], [-1.538, 6.215, 2.83], [-3.076, -1.776, 2.83], [-4.614, 0.888, 2.83], [-6.152, 3.552, 2.83], [-1.536, 0.89, 4.72], [-3.076, 3.553, 4.721], [-6.154, -1.772, 4.721], [-1.538, 6.215, 4.723], [-3.077, -1.773, 4.718], [-4.611, 0.892, 4.722], [-6.154, 3.556, 4.723], [-6.155, -3.544, 5.355], [-1.541, 4.438, 5.357], [-4.615, -0.885, 5.349], [-6.151, 1.778, 5.349], [-1.538, -0.886, 5.348], [-3.07, 1.779, 5.354], [-4.613, 4.443, 5.349], [-6.15, 1.781, 7.232], [-4.61, 4.445, 7.231], [-4.618, -0.884, 7.231], [-1.538, -0.881, 7.231], [-3.067, 1.78, 7.242], [-6.156, -3.538, 7.244], [-1.544, 4.439, 7.248], [-4.606, 2.668, 7.859], [-7.689, 2.676, 7.859], [-6.158, 0.002, 7.868], [-3.082, 0.002, 7.867], [-4.608, -2.659, 7.87], [-3.078, 5.339, 7.875], [-1.539, 2.669, 7.914], [-4.598, 2.667, 9.745], [-7.684, 2.682, 9.744], [-6.168, 0.005, 9.758], [-3.091, -0.004, 9.759], [-4.6, -2.656, 9.764], [-3.083, 5.352, 9.778], [-1.541, 2.668, 9.842], [-6.137, 1.79, 10.368], [-1.54, -0.851, 10.38], [-4.632, -0.884, 10.416], [-4.61, 4.436, 10.409], [-3.094, 1.756, 10.46], [-6.125, -3.545, 10.438], [-1.554, 4.463, 10.456], [-1.42, 6.535, 12.14], [-6.075, 1.838, 12.679], [-5.146, -0.815, 12.704], [-3.343, 1.285, 12.78], [-1.25, -0.432, 12.694], [-5.55, -3.569, 12.721], [-4.318, 3.969, 12.695], [-1.794, 4.87, 12.803], [-1.476, 2.593, 13.196], [-3.126, -1.774, 13.289], [-5.751, 3.188, 14.273], [-3.901, 1.513, 14.705], [-5.588, 0.013, 14.585], [-1.776, 7.322, 14.79], [-2.105, 4.656, 15.066], [-5.835, -3.097, 15.673], [-3.098, 3.056, 15.08], [-4.072, -3.275, 15.141], [-0.947, 1.044, 15.14], [-6.55, -1.373, 15.136], [-3.858, -0.167, 15.224], [-3.079, 6.123, 15.222], [-6.239, 1.76, 15.412], [-4.405, 4.705, 16.564], [-1.116, 5.849, 17.045], [-2.376, -0.511, 16.239], [-4.518, 1.486, 17.102], [-5.005, -5.128, 16.879], [-1.965, 2.216, 16.173], [-4.886, -1.437, 16.951], [-1.844, 7.464, 17.62], [-4.89, 3.184, 17.535], [-5.965, -2.89, 17.53], [-2.205, 4.489, 17.546], [-3.194, -1.795, 17.568], [-5.536, 0.092, 17.682], [-2.683, 1.31, 17.488], [-2.84, 5.657, 18.807], [-6.121, 1.644, 19.299], [-0.932, 1.05, 18.289], [-2.962, 2.996, 18.364], [-3.873, -2.759, 18.981], [-6.417, -1.731, 18.902], [-4.248, -0.113, 19.098], [-5.203, -4.621, 19.917], [-3.955, 4.609, 19.857], [-4.914, -1.608, 19.951], [-1.228, 5.847, 19.952], [-2.066, -0.296, 19.898], [-4.437, 1.502, 19.909], [-1.626, 2.699, 19.771], [-1.866, 7.481, 20.499], [-4.994, 3.246, 20.512], [-5.659, -3.144, 20.937], [-2.412, 3.937, 20.811], [-2.871, -1.346, 21.13], [-6.013, 0.223, 21.235], [-2.559, 1.328, 20.619]]}}], "notes_on_the_results": {"notes": ["a negative interface energy may mean that the two crystals gain by reacting, or may come from where a free chemical potential was put in its range. The barrier is that of the arrangements found, and another search could give a different one", "the search could add or remove atoms at the chemical potentials given, as if from a reservoir, and the interface energy includes what that gained; had the two crystals been their only source, with pure elements left over, the same cells would give 0.35 J/m², or less if those elements reacted in turn"]}, "run_times": ["structure search with the learned potential PET-MAD, 4 runs (84 to 229 atoms): 666 to 1,356 s each on 16 vCPUs (AMD EPYC).", "r²SCAN relaxation in our DFT code, 2 runs (84 to 198 atoms): 67 to 257 s each on 16 vCPUs (AMD EPYC, Intel Xeon).", "r²SCAN single point in our DFT code (84 atoms): 129 s on 16 vCPUs (AMD EPYC).", "r²SCAN single point in our DFT code (198 atoms): 251 s on 16 vCPUs (AMD EPYC)."]}